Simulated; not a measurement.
{"formula": "Y3Au3Sb4", "space_group": "I-43d", "property": "point defect", "of": {"defect": "interstitial H"}, "method": {"name": "DD-RSH-CAM supercell at one k-point, with the atoms held where r²SCAN left them after a search in PBEsol, and corrected for its size", "program": "VASP 6.6.1, with our DFT code for the band gap and the permittivities, and pydefect 0.10.1 for the correction", "known_error": "Hydrogen's levels were 0.13 eV from measured ones on average in eight semiconductors."}, "notes": ["Charges from +1 to −1 were calculated, in a supercell of 60 atoms whose images lie 9.9 Å apart. There, at one mean-value k-point, away from Γ, VASP relaxed eleven defect structures with PBEsol, and then, with r²SCAN, the best at each charge that the defect held. A relaxation stops, often at its first step in the second functional, once it is predicted to gain under 4 meV more in the first or 8 meV in the second, and that gain is counted. One that runs out of steps may have up to 50 meV left. The size correction (after Kumagai and Oba) uses a static permittivity of 31.", "Only its likeliest places were calculated, so a lower one may have been missed. Only the nearest neighbours are listed, so longer bonds may be left out.", "A shallow level's depth isn't the hybrid's own, since the model takes its mass and permittivity from the study in r²SCAN."], "caution": "The crystal's structure or ground state is in some doubt; see the notes after the results.", "values": {"host_band_gap_eV": 0.77, "stable_charges": [1, 0], "transition_levels": [{"charges": "+1/0", "above_valence_band_eV": 0.77, "below_conduction_band_eV": 0.0, "kind": "shallow donor"}]}, "structure": {"cell": {"a": 9.908}, "sites": [["Y", "12a", 0.375, 0, 0.25], ["Au", "12b", 0.875, 0, 0.25], ["Sb", "16c", 0.0867, 0.0867, 0.0867]], "relaxed_in": "r²SCAN", "starting_structure": "a measured one from the Crystallography Open Database"}, "ground_state": {"method": "r²SCAN", "program": "our DFT code", "energy_above_hull_meV_per_atom": 0, "magnetic_order": "none"}, "notes_on_the_results": {"notes": ["VASP then ran DD-RSH-CAM on three of the defect's structures and on the perfect cell, with the atoms held. Those are the states that were stable in r²SCAN or might become so, and the hybrid hasn't tested any other charge. The valence-band top is the perfect cell's highest level, moved by r²SCAN's step from its k-point to the true top, and the gap of 0.8 eV is DD-RSH-CAM's by our DFT code. These values leave out spin–orbit coupling, which narrows the ground state's gap by 0.07 eV. DD-RSH-CAM's share of exact exchange falls from 100% at short range to 4% at long range, which is the inverse of the crystal's electronic permittivity, and is half way between at 0.4 Å. Where a band edge is made of d levels whose shell isn't full, DD-RSH-CAM's gap can be far too wide: by 1 to 3 eV in the monoxides from MnO to NiO (Liu et al., 2020, J. Phys.: Condens. Matter 32, 015502). In our tests it is 0.7 eV too wide in TiO₂, whose shell is empty, and in LiCoO₂, whose cobalt has no moment, it is 6.5 eV where HSE06 gives 4.2.", "As the Fermi level rises through the gap, the defect's charge goes from +1 to 0. (+1/0) is shallow: no deeper state of its electron was found, and a hydrogen-like model with a calculated band mass of 0.33 free-electron masses binds it by under 0.01 eV. No negative state was found to be stable in the gap (though the crossing (+1/−1) lies only 0.17 eV inside the conduction band).", "Counting from the valence-band top, the study from r²SCAN's energies, in HSE06's gap of 1.0 eV, has (+1/0) shallow, under 0.01 eV from the conduction-band bottom by a hydrogen-like model.", "At a charge of +1, it has 1 Sb at 1.81 Å.", "The remaining notes are on the crystal's structure and ground state.", "Without spin–orbit coupling, a narrow gap in r²SCAN of a compound of Sb, Te, Hg or Tl can be too wide as well as too narrow."]}, "run_times": {"this_property": ["Our DFT code, r²SCAN DFPT permittivity and Born charges with their ground state (20 atoms, 4×4×4 k-mesh, further k-points of its own for the field's response): 1.9 min on 16 vCPUs (AMD EPYC).", "Our DFT code, RPA@r²SCAN dielectric matrix at one q-point with its ground state (20 atoms, 1 k-point, 2,029 empty bands, 150 eV screening cutoff): 80 s on 16 vCPUs (AMD EPYC).", "Our DFT code, DD-RSH-CAM single point (20 atoms, 32 k-points): 2.9 min on 16 vCPUs (AMD EPYC).", "Our DFT code, DD-RSH-CAM's screened stand-in single point with band energies (20 atoms, 32 k-points, bands at 1 k-point): 3.6 min on 16 vCPUs (AMD EPYC).", "Our DFT code, r²SCAN single point (20 atoms, 3×3×3 k-mesh): 10 s on 4 vCPUs (AMD EPYC).", "Our DFT code, HSE06 single point with band energies (20 atoms, 32 k-points, bands at 1 k-point): 2.7 min on 16 vCPUs (AMD EPYC).", "Our DFT code, r²SCAN single point with band energies (20 atoms, 32 k-points, bands at 4 k-points): 15 s on 4 vCPUs (AMD EPYC).", "Our DFT code, r²SCAN DFPT Γ-point phonons, permittivity and Born charges with their ground state (20 atoms, 4×4×4 k-mesh, further k-points of its own for the field's response): 4.9 min on 16 vCPUs (AMD EPYC).", "pydefect, finite-size charge corrections, 13 runs: 2 to 3 s each on 4 vCPUs (AMD EPYC), summing to 38 s.", "Its runs, timed or not, include those on the perfect crystal, and the semilocal search for the defect's structures."]}}